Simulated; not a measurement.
{"formula": "Ta2MoCr", "space_group": "P4/mmm", "property": "plasma frequency and Fermi velocity", "method": {"name": "r²SCAN", "program": "The DFT code and BoltzTraP2 26.3.1", "known_error": "In our tests on 28 metals, its plasma frequencies missed the measured ones by 13% in the median and were mostly too high, most of all in the magnets Fe and FeSn, at 1.7 and 2.6 times the measured."}, "notes": ["BoltzTraP2 interpolated the bands from 396 irreducible k-points. The sums over the Fermi surface are at 300 K, without spin–orbit coupling. The plasma frequency is Drude's, unscreened. All electrons are taken to have one mean free path λ, which isn't calculated. Correlations that make electrons heavier are left out.", "These are the figures of the magnetic order that is given, and can change much with that order.", "The remaining notes are on the crystal's structure and ground state.", "r²SCAN puts the magnetic metals Cr, Fe and Co too low in energy beside many of their compounds, so one that has been made can seem unstable, most of all where that element is among its competing phases.", "r²SCAN can give a metal moments that are too large, or that the real one lacks, and can choose the wrong order."], "structure": {"cell": {"a": 3.16, "c": 6.324}, "sites": [["Ta", "2g", 0, 0, 0.2561], ["Mo", "1c", 0.5, 0.5, 0], ["Cr", "1d", 0.5, 0.5, 0.5]], "relaxed_in": "r²SCAN", "starting_structure": "a calculated one from the Alexandria database"}, "values": {"plasma_frequency_eV": 5.89, "rms_fermi_velocity_1e5_m_per_s": 4.89, "resistivity_times_mean_free_path_1e-16_ohm_m2": 7.66, "lowest_plasma_frequency_eV": 4.44, "highest_plasma_frequency_eV": 6.5, "resistivity_times_mean_free_path_along_best_axis_1e-16_ohm_m2": 6.25, "resistivity_times_mean_free_path_along_worst_axis_1e-16_ohm_m2": 14.0}, "ground_state": {"method": "r²SCAN", "program": "dft", "energy_above_hull_meV_per_atom": 85, "magnetic_order": "antiferromagnetic"}, "notes_on_the_results": {"notes": ["The plasma frequency is 6.50 eV in the ab plane and 4.44 along c, with a root mean square of 5.89. On their own k-mesh, these sums have 0.88 states per eV and atom at the Fermi level.", "The resistivity times λ is 6.25 × 10⁻¹⁶ Ω m² in the ab plane and 14.0 along c, with a harmonic mean of 7.66."]}, "run_times": {"this_property": ["r²SCAN single point with band energies, 5 runs (8 atoms, 1,734 k-points, spin-polarised): from 17 s (bands at 77 k-points) to 31 s (bands at 320 k-points) on 16 vCPUs (AMD EPYC), summing to 2.1 min.", "BoltzTraP2, band interpolation and Boltzmann transport, 3 runs (8 atoms, 18 bands): from 9 s (77 irreducible k-points) to 11 s (396 irreducible k-points) on 4 vCPUs (Intel Xeon), summing to 29 s.", "Together these used 35 vCPU-minutes."]}}